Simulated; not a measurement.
{"property": "hyperfine couplings of a paramagnetic defect, as ESR and ENDOR would see them", "host": "α-quartz SiO₂", "formula": "SiO2", "defect": "S on a site of O next to Sn on a site of Si", "symbol": "S_O–Sn_Si", "charge": -1, "spin_S": "1/2", "method": "Every coupling is calculated by DFT, and not measured, in the plane-wave PAW program VASP 6.6.1 (a patched build), with the tensors as in Szász, Hornos, Marsman and Gali (Phys. Rev. B 88, 075202). Each is under its method's name: the screened hybrid HSE06; DD-PBE0, an unscreened hybrid with a share of 1/ε∞ = 0.417 of exact exchange (with ε∞ from r²SCAN in our DFT code); the meta-GGA r²SCAN; or the GGA PBEsol. With less exact exchange a trapped carrier tends to spread further. The cell has 144 sites, on r²SCAN's lattice from our DFT code, with the Γ point alone, a cutoff of 400 eV and the PAW files O, S_GW, Si_GW and Sn_d_GW. The starting structure and the spin came from an earlier search over sites, shapes and spins, in r²SCAN and HSE06 in our DFT code. HSE06 relaxed it at that spin, aiming at forces under 0.05 eV/Å. Each method was then made self-consistent at that one structure and spin, from HSE06's orbitals. The contact term includes VASP's perturbative term for the core's polarisation at O, which VASP finds with a GGA's potential in every method. It leaves out the frozen core's polarisation at S, Si and Sn. The calculation is scalar-relativistic, with no spin–orbit coupling, and so has no g shift and no orbital term. It has no vibrations either. Nuclear spins, moments and abundances are from EasySpin's table, after Stone (IAEA INDC(NDS)-0658 and 0650).", "lab_check": "For nuclei other than transition-metal guests' own, the method passed its check against 73 measured couplings of 45 centres: HSE06's median error in a coupling's size was 7%, with 65 within 30%. DD-PBE0's was 7%, r²SCAN's 10% and PBEsol's 19%. HSE06's median error in 16 measured quadrupole couplings' sizes was 8%, and 58 of 71 centres had the point group of their source's model. Signs weren't checked, and many of the measured values were read from abstracts or from others' tables. Another 8 measured centres have no finished calculation.", "known_error": "In tests in HSE06 on a few centres, the largest coupling of the atom with the most spin changed by up to 7% in a cell twice as large (5 centres, in SiC, AlN, Si₃N₄ and HfO₂), by up to 3% with a higher cutoff and finer grids (9 centres), and by under 1% when relaxed further (10). In the first two of those tests, weaker couplings changed by up to 11% and 6%. All of those were at the Γ point. For five more centres in smaller cells of InGaZnO₄, In₂O₃ and ZnO, three of them at a mean-value point, the higher cutoff and finer grids changed none by over 4%. In narrower gaps the spin reaches further, and the errors are larger: for Se⁺ in Si, in PBEsol, 512 sites on a mesh changed the nearest Si's coupling by about 20%, and a weaker one by over a factor of two. Each PAW file was tested on a few small radicals or free ions, against all-electron X2C in PySCF in the same functional, with the coupling's operator by our own code. Each isotope below has VASP's error in a for the worst test with s-like spin, and for the worst with pure p or d spin, whose a comes from polarisation alone, where there was such a test. Those errors are percentages of the all-electron HSE06 value, and a positive one lies on the side away from zero. With p or d spin, much of r²SCAN's and PBEsol's difference from HSE06 in a is this error in the core's treatment, so b and the atoms' spins compare the functionals more fairly. The field gradients weren't tested in that way. Quadrupole couplings of B, Zn, Ga, Ge and In may be somewhat off. Searching 61 defects again, with three times the random moves, found a lower state at 7 of their 183 stable charges (4%).", "definitions": "Couplings are for H = S·A·I, with the state's whole spin S, and include the sign of the isotope's magnetic moment. The isotropic part a is the contact term. The axial part b is half of the dipolar principal value of largest size, so an axial tensor has a + 2b along its axis and a − b across it. At g = 2, 28.0 MHz splits a line by 1 mT. Vzz is the electric field gradient's principal value of largest size, and η is |Vxx − Vyy|/|Vzz|. In the methods other than HSE06, b and Vzz are from the principal values whose axes lie nearest to HSE06's. An atom's spin is the net spin, in electrons, of all the space that is nearer to it than to any other atom, so a vacancy's is shared among its neighbours. The parts by angular momentum are those within its PAW sphere, which misses much of a diffuse orbital and can take in some of a neighbour's. Places are in Å from the defect's middle. They and the axes are in the Cartesian frame of the primitive cell below. A small v is a vacancy.", "structure_in_HSE06": {"in_words": "One S lies 0.99 Å from a 2-fold site of O, with 1 Si at 2.04 Å and 1 Sn at 2.49 Å. One Sn lies 0.38 Å from a 4-fold site of Si, with 3 O at 1.98 to 2.01 Å and 1 S at 2.49 Å. Those two atoms are 2.49 Å apart.", "atoms_as_element_x_y_z_spin": ["S -0.49 -0.90 0.71 0.28", "Sn 0.49 0.90 -0.71 0.40", "O 2.41 0.93 -0.21 0.03", "O 0.72 -0.42 -2.20 0.01", "O 0.48 2.50 -1.93 0.15", "Si -2.12 0.23 1.19 0.00", "O -3.13 -0.84 1.85 0.01", "O -0.33 3.40 -4.16 0.01", "O -4.54 -0.89 3.97 0.00"]}, "spin_on_all_atoms_by_element": {"HSE06": {"O": 0.31, "S": 0.28, "Si": 0.01, "Sn": 0.4}, "DD-PBE0": {"O": 0.3, "S": 0.28, "Si": 0.01, "Sn": 0.41}, "r²SCAN": {"O": 0.31, "S": 0.28, "Si": 0.01, "Sn": 0.39}, "PBEsol": {"O": 0.34, "S": 0.28, "Si": 0.02, "Sn": 0.36}}, "isotopes": {"¹¹⁹Sn": {"I": "1/2", "γ/2π_MHz/T": -15.966, "natural_abundance_percent": 8.59, "tests_on_radicals": {"with s-like spin": {"all_electron_a_in_HSE06_MHz": -4108, "VASP's_error_percent": {"HSE06": -2, "r²SCAN": -3, "PBEsol": 4}}, "with pure p spin": {"all_electron_a_in_HSE06_MHz": -1134, "VASP's_error_percent": {"HSE06": -9, "r²SCAN": -22, "PBEsol": 8}}, "VASP's_error_in_b_in_HSE06_percent": 0}}, "³³S": {"I": "3/2", "γ/2π_MHz/T": 3.272, "Q_barn": -0.0678, "natural_abundance_percent": 0.76, "tests_on_radicals": {"with s-like spin": {"all_electron_a_in_HSE06_MHz": 230, "VASP's_error_percent": {"HSE06": 1, "r²SCAN": -3, "PBEsol": 3}}, "with pure p spin": {"all_electron_a_in_HSE06_MHz": 34.3, "VASP's_error_percent": {"HSE06": -1, "r²SCAN": -18, "PBEsol": 18}}, "VASP's_error_in_b_in_HSE06_percent": 0}}, "¹⁷O": {"I": "5/2", "γ/2π_MHz/T": -5.774, "Q_barn": -0.0256, "natural_abundance_percent": 0.038, "tests_on_radicals": {"with s-like spin": {"all_electron_a_in_HSE06_MHz": -275, "VASP's_error_percent": {"HSE06": 3, "r²SCAN": 15, "PBEsol": 6}}, "with pure p spin": {"all_electron_a_in_HSE06_MHz": -58.8, "VASP's_error_percent": {"HSE06": 5, "r²SCAN": 69, "PBEsol": 19}}, "VASP's_error_in_b_in_HSE06_percent": 2}}, "²⁹Si": {"I": "1/2", "γ/2π_MHz/T": -8.465, "natural_abundance_percent": 4.6832, "tests_on_radicals": {"with s-like spin": {"all_electron_a_in_HSE06_MHz": -416, "VASP's_error_percent": {"HSE06": 1, "r²SCAN": -5, "PBEsol": 2}}, "with pure p spin": {"all_electron_a_in_HSE06_MHz": -145, "VASP's_error_percent": {"HSE06": 3, "r²SCAN": -15, "PBEsol": 8}}, "VASP's_error_in_b_in_HSE06_percent": -1}}}, "about_the_shells": "No symmetry was imposed on the runs. The approximate point group has those of the crystal's operations that keep the nearby atoms within 0.07 Å (0.2 Å in a flexible network, if its bonds match), and the main spins and their couplings within 15%, in HSE06 or on a mesh if one was run. Spins and tensors are averaged over it, since the supercell and its k-point often have less symmetry than the defect. Where they split like nuclei by more than that, the group found is too low. A shell is the nuclei of one element that lie about as far from the defect's middle and whose principal values match within about 5% of the largest, by symmetry or by chance. Its values are their mean, and its place, neighbours and axis are those of one of them. Only the defect's own atoms, those with the most spin and the most strongly coupled are given, and none that lies nearly as close to the defect's image in the next cell. The values are for one frozen structure, whose spin can be gathered on fewer atoms than ESR finds. A real centre that hops or tunnels between like distortions shows their average, and one on another of the host's sites may differ.", "approximate_point_group": "C1", "shells": [{"nucleus": "¹¹⁹Sn", "count": 1, "role": "the defect's own and the one with the most spin in HSE06", "place_Å": "0.49 0.90 -0.71", "neighbours": "3 O at 1.98 to 2.01 Å and 1 S at 2.49 Å", "spin_on_each_atom": {"HSE06": 0.398, "DD-PBE0": 0.412, "r²SCAN": 0.393, "PBEsol": 0.364}, "spin_in_its_sphere_in_HSE06": {"s": 0.264, "p": 0.077, "d": 0.018, "f": 0.007}, "isotropic_a_MHz": {"HSE06": -12912, "DD-PBE0": -13052, "r²SCAN": -13723, "PBEsol": -12397}, "axial_b_MHz": {"HSE06": -182, "DD-PBE0": -204, "r²SCAN": -176, "PBEsol": -141}, "principal_values_in_HSE06_MHz": [-13275, -12770, -12690], "axis_of_b_in_HSE06": "0.71 -0.51 -0.49"}, {"nucleus": "³³S", "count": 1, "role": "the defect's own", "place_Å": "-0.49 -0.90 0.71", "from_the_nearest_atom_with_the_most_spin_Å": 2.49, "neighbours": "1 Si at 2.04 Å and 1 Sn at 2.49 Å", "spin_on_each_atom": {"HSE06": 0.282, "DD-PBE0": 0.282, "r²SCAN": 0.282, "PBEsol": 0.28}, "spin_in_its_sphere_in_HSE06": {"s": 0.012, "p": 0.186, "d": 0.002}, "isotropic_a_MHz": {"HSE06": 40.4, "DD-PBE0": 44.9, "r²SCAN": 50.3, "PBEsol": 38.1}, "axial_b_MHz": {"HSE06": 31.2, "DD-PBE0": 31.5, "r²SCAN": 30.5, "PBEsol": 30.2}, "principal_values_in_HSE06_MHz": [103, 9.21, 9.05], "axis_of_b_in_HSE06": "0.37 0.79 -0.50", "quadrupole_coupling_eQVzz/h_MHz": {"HSE06": 20.3, "DD-PBE0": 20.4, "r²SCAN": 19.5, "PBEsol": 19.8}, "η_in_HSE06": 0.15}, {"nucleus": "¹⁷O", "count": 1, "place_Å": "0.48 2.50 -1.93", "from_the_nearest_atom_with_the_most_spin_Å": 2.01, "neighbours": "1 Si at 1.59 Å and 1 Sn at 2.01 Å", "spin_on_each_atom": {"HSE06": 0.153, "DD-PBE0": 0.151, "r²SCAN": 0.156, "PBEsol": 0.156}, "spin_in_its_sphere_in_HSE06": {"s": 0.013, "p": 0.12}, "isotropic_a_MHz": {"HSE06": -111, "DD-PBE0": -116, "r²SCAN": -115, "PBEsol": -104}, "core's_part_of_a_in_HSE06_MHz": 19.2, "axial_b_MHz": {"HSE06": -24.6, "DD-PBE0": -24.7, "r²SCAN": -25.0, "PBEsol": -23.9}, "principal_values_in_HSE06_MHz": [-160, -86.3, -86.0], "axis_of_b_in_HSE06": "-0.31 -0.60 0.73", "quadrupole_coupling_eQVzz/h_MHz": {"HSE06": 3.79, "DD-PBE0": 3.84, "r²SCAN": 3.6, "PBEsol": 3.62}, "η_in_HSE06": 0.79}, {"nucleus": "¹⁷O", "count": 1, "place_Å": "2.41 0.93 -0.21", "from_the_nearest_atom_with_the_most_spin_Å": 1.98, "neighbours": "1 Si at 1.58 Å and 1 Sn at 1.98 Å", "spin_on_each_atom": {"HSE06": 0.035, "DD-PBE0": 0.032, "r²SCAN": 0.035, "PBEsol": 0.039}, "spin_in_its_sphere_in_HSE06": {"s": 0.004, "p": 0.025}, "isotropic_a_MHz": {"HSE06": -36.9, "DD-PBE0": -35.9, "r²SCAN": -37.4, "PBEsol": -39.5}, "core's_part_of_a_in_HSE06_MHz": 3.69, "axial_b_MHz": {"HSE06": -5.63, "DD-PBE0": -5.46, "r²SCAN": -5.69, "PBEsol": -5.8}, "principal_values_in_HSE06_MHz": [-48.2, -31.5, -31.1], "axis_of_b_in_HSE06": "0.96 -0.25 -0.14", "quadrupole_coupling_eQVzz/h_MHz": {"HSE06": -4.48, "DD-PBE0": -4.54, "r²SCAN": -4.23, "PBEsol": -4.3}, "η_in_HSE06": 0.58}, {"nucleus": "¹⁷O", "count": 1, "place_Å": "0.03 3.16 1.68", "from_the_nearest_atom_with_the_most_spin_Å": 3.33, "neighbours": "2 Si at 1.61 Å", "spin_on_each_atom": {"HSE06": 0.034, "DD-PBE0": 0.036, "r²SCAN": 0.035, "PBEsol": 0.033}, "spin_in_its_sphere_in_HSE06": {"s": 0.002, "p": 0.007}, "isotropic_a_MHz": {"HSE06": -18.6, "DD-PBE0": -18.9, "r²SCAN": -21.7, "PBEsol": -19.2}, "core's_part_of_a_in_HSE06_MHz": 0.92, "axial_b_MHz": {"HSE06": -1.72, "DD-PBE0": -1.8, "r²SCAN": -2.0, "PBEsol": -1.55}, "principal_values_in_HSE06_MHz": [-22.0, -16.9, -16.9], "axis_of_b_in_HSE06": "0.00 0.67 0.74", "quadrupole_coupling_eQVzz/h_MHz": {"HSE06": -5.45, "DD-PBE0": -5.54, "r²SCAN": -5.21, "PBEsol": -5.16}, "η_in_HSE06": 0.22}, {"nucleus": "¹⁷O", "count": 1, "place_Å": "0.72 -0.42 -2.20", "from_the_nearest_atom_with_the_most_spin_Å": 2.0, "neighbours": "1 Si at 1.57 Å and 1 Sn at 2.00 Å", "spin_on_each_atom": {"HSE06": 0.009, "DD-PBE0": 0.007, "r²SCAN": 0.008, "PBEsol": 0.012}, "spin_in_its_sphere_in_HSE06": {"s": 0.002, "p": 0.005}, "isotropic_a_MHz": {"HSE06": -16.4, "DD-PBE0": -13.8, "r²SCAN": -16.0, "PBEsol": -21.5}, "core's_part_of_a_in_HSE06_MHz": 0.43, "axial_b_MHz": {"HSE06": -1.54, "DD-PBE0": -1.43, "r²SCAN": -1.52, "PBEsol": -1.74}, "principal_values_in_HSE06_MHz": [-19.5, -15.0, -14.7], "axis_of_b_in_HSE06": "-0.32 0.84 0.45", "quadrupole_coupling_eQVzz/h_MHz": {"HSE06": -5.04, "DD-PBE0": -5.11, "r²SCAN": -4.78, "PBEsol": -4.82}, "η_in_HSE06": 0.41}, {"nucleus": "²⁹Si", "count": 1, "place_Å": "1.61 -1.65 -2.62", "from_the_nearest_atom_with_the_most_spin_Å": 3.37, "neighbours": "4 O at 1.57 to 1.63 Å", "spin_on_each_atom": {"HSE06": 0.002, "DD-PBE0": 0.001, "r²SCAN": 0.002, "PBEsol": 0.002}, "spin_in_its_sphere_in_HSE06": {"s": 0.001, "p": 0.001}, "isotropic_a_MHz": {"HSE06": -9.04, "DD-PBE0": -7.64, "r²SCAN": -9.26, "PBEsol": -12.1}, "axial_b_MHz": {"HSE06": -0.49, "DD-PBE0": -0.46, "r²SCAN": -0.48, "PBEsol": -0.55}, "principal_values_in_HSE06_MHz": [-10.0, -8.57, -8.51], "axis_of_b_in_HSE06": "-0.59 0.76 0.29"}, {"nucleus": "¹⁷O", "count": 1, "place_Å": "-0.33 3.40 -4.16", "from_the_nearest_atom_with_the_most_spin_Å": 4.34, "neighbours": "2 Si at 1.60 to 1.62 Å", "spin_on_each_atom": {"HSE06": 0.007, "DD-PBE0": 0.006, "r²SCAN": 0.009, "PBEsol": 0.01}, "spin_in_its_sphere_in_HSE06": {"s": 0.001, "p": 0.005}, "isotropic_a_MHz": {"HSE06": -5.39, "DD-PBE0": -4.76, "r²SCAN": -6.44, "PBEsol": -7.09}, "core's_part_of_a_in_HSE06_MHz": 0.85, "axial_b_MHz": {"HSE06": -1.25, "DD-PBE0": -1.12, "r²SCAN": -1.42, "PBEsol": -1.51}, "principal_values_in_HSE06_MHz": [-7.9, -4.2, -4.08], "axis_of_b_in_HSE06": "0.46 -0.24 0.85", "quadrupole_coupling_eQVzz/h_MHz": {"HSE06": -4.53, "DD-PBE0": -4.62, "r²SCAN": -4.32, "PBEsol": -4.27}, "η_in_HSE06": 0.6}], "agreement_between_methods": {"about": "Each is against HSE06. The overlap is 1 − Σ|s − s′|/Σ(|s| + |s′|) over all atoms, and is 1 where their spins are the same. The counts and the mean are over the shells above that have a principal value of 5 MHz or more in HSE06, and the mean is of the changes' sizes, in the principal value whose axis lies nearest to that of HSE06's largest.", "DD-PBE0": {"overlap_of_the_atoms'_spins": 0.98, "shells_with_the_same_sign_of_a": "8 of 8", "same_strongest_shell": true, "mean_change_in_the_largest_principal_value_percent": 7}, "r²SCAN": {"overlap_of_the_atoms'_spins": 0.99, "shells_with_the_same_sign_of_a": "8 of 8", "same_strongest_shell": true, "mean_change_in_the_largest_principal_value_percent": 7}, "PBEsol": {"overlap_of_the_atoms'_spins": 0.96, "shells_with_the_same_sign_of_a": "8 of 8", "same_strongest_shell": true, "mean_change_in_the_largest_principal_value_percent": 14}}, "host_crystal": {"space_group": "P3_221", "primitive_cell_Å": ["4.9192 0.0000 0.0000", "-2.4596 4.2602 0.0000", "0.0000 0.0000 5.4160"], "supercell_matrix": [[-2, 1, 0], [-2, -3, 0], [2, 1, 2]], "nearest_image_Å": 13}, "run_times": ["a rough start in PBEsol or PBEsol+U, an HSE06 relaxation, and the couplings in HSE06 and then in the three other methods, in VASP (144 atoms): 5,298 s on 16 vCPUs (Intel Xeon)."]}